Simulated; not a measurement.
{"formula": "FePdAs6", "space_group": "C2/m", "property": "relaxed structure and formation energy", "method": {"name": "r²SCAN", "program": "dft", "known_error": "On compounds other than oxides and halides in our tests, it missed measured formation enthalpies by 0.06 eV per atom and volumes by 1.6% on average. Its competing phases and elements may have used any of our builds. Put on one zero, their energies agreed within 0.13 meV per atom in nine of ten, but about one magnetic run in fifty ended in another state."}, "notes": ["A learned potential took the relaxation's first steps, and DFT finished it. No distortion of lower symmetry was looked for, except any that an order of spins or orbitals brings, so the crystal may be unstable against one.", "The hull is built from a list of measured and predicted phases of these elements, in the same method. Most of those were relaxed by a learned potential and then loosely by DFT, which in a few left the potential's cell as it was.", "In our tests the cohesive energies of 22 transition metals missed by 0.4 eV per atom on average, and a compound carries its elements' errors in proportion.", "A label such as As1 counts that element's sites, in the structure's order.", "Our list of phases has no other structure of this formula, so none was compared.", "r²SCAN puts the magnetic metals Cr, Fe and Co too low in energy beside many of their compounds, so one that has been made can seem unstable, most of all where that element is among its competing phases. In our tests, the formation energies of CoSb, Co₂P, Zr₂Co, HfCo₂, FeGe, FeSi and Cr₃Si lay about 0.1 to 0.2 eV per atom above measured ones, but those of Pt's alloys with Cr or Fe (CrPt₃, FePt, FePt₃ and Fe₃Pt) lay about as far below."], "caution": "Some of these results are doubtful; see the notes after them.", "structure": {"cell": {"a": 11.837, "b": 8.388, "c": 8.413, "beta": 134.7}, "sites": [["Fe", "4e", 0.25, 0.25, 0], ["Pd", "4f", 0.25, 0.25, 0.5], ["As", "4i", 0.1423, 0, 0.2852], ["As", "4i", 0.1658, 0, 0.0143], ["As", "8j", 0.0112, 0.352, 0.8579], ["As", "8j", 0.1471, 0.154, 0.6592]], "relaxed_in": "r²SCAN", "before_relaxation": {"source": "a calculated one from the Alexandria database", "space_group": "C2/m", "cell": {"a": 11.935, "b": 8.453, "c": 8.488, "beta": 134.65}, "sites": [["Fe", "4e", 0.25, 0.25, 0], ["Pd", "4f", 0.25, 0.25, 0.5], ["As", "4i", 0.1413, 0, 0.285], ["As", "4i", 0.1672, 0, 0.0145], ["As", "8j", 0.0117, 0.3507, 0.8582], ["As", "8j", 0.1483, 0.1544, 0.6608]]}}, "values": {"formation_energy_eV_per_atom": -0.217, "energy_above_hull_meV_per_atom": 0, "cohesive_energy_eV_per_atom": 3.46, "band_gap_eV": 0.0, "states_at_fermi_level_per_eV_per_atom": 0.014, "unenhanced_sommerfeld_coefficient_mJ_per_K2_per_mol_of_atoms": 0.03, "density_g_per_cm3": 6.84, "volume_Å3_per_atom": 18.56, "magnetic_order": "none", "dimensions_of_bonding": 3, "is_polar": false, "nearest_neighbours_Å": {"Fe–As": 2.32, "Pd–As": 2.46}, "neighbours": {"Fe": "6 As (2 at 2.32, 2 at 2.33 and 2 at 2.36 Å) [FeAs₆ octahedron, angles 83 to 97°]", "Pd": "6 As (2 at 2.46, 2 at 2.49 and 2 at 2.50 Å) [PdAs₆ octahedron, angles 81 to 99°]", "As1": "2 Pd at 2.46 Å and 2 As at 2.48 and 2.59 Å", "As2": "2 Fe at 2.36 Å and 2 As at 2.48 and 2.59 Å", "As3": "1 Fe at 2.32 Å, 2 As at 2.48 and 2.58 Å and 1 Pd at 2.50 Å", "As4": "1 Fe at 2.33 Å, 2 As at 2.49 and 2.58 Å and 1 Pd at 2.49 Å"}, "lowest_mixture_of_other_formulas": [{"formula": "FeAs2", "space_group": "Pnnm", "share_of_atoms": 0.375, "formation_energy_eV_per_atom": -0.134, "structure_is_from": "the Materials Project"}, {"formula": "PdAs2", "space_group": "Pa-3", "share_of_atoms": 0.375, "formation_energy_eV_per_atom": -0.345, "structure_is_from": "the Materials Project"}, {"formula": "As", "share_of_atoms": 0.25}], "energy_above_that_mixture_meV_per_atom": -37}, "notes_on_the_results": {"notes": ["The states at the Fermi level are averaged over about 0.1 eV. The mesh of k-points doesn't resolve so few, so they and the Sommerfeld coefficient are only rough.", "Through its 6 As, Fe shares corners with 2 Fe (Fe–As–Fe 125°) and 4 Pd. Through its 6 As, Pd shares corners with 4 Fe and 2 Pd (Pd–As–Pd 117°).", "The formation energy is relative to ferromagnetic bcc Fe, fcc Pd (ferromagnetic in r²SCAN, unlike the real metal; the moments lower that metal by about 10 meV per Pd atom) and black As (not its usual form).", "The relaxed crystal is itself among the listed phases, one from Alexandria.", "No lower state came from starting with parallel or opposed spins.", "It has no gap, as the valence and conduction bands overlap, by at least 0.05 eV.", "Its bands, in r²SCAN, touch or overlap only slightly, and that functional can close a real gap."]}, "run_times": {"relaxation_and_ground_state": ["The learned potential PET-OMat, first guess at the structure, which DFT may not use (16 atoms): 9 s on 4 vCPUs (AMD EPYC).", "r²SCAN single point, 2 runs (16 atoms): 24 s (105 k-points, light settings) and 33 s (32 k-points, spin-polarised) on 4 vCPUs (AMD EPYC).", "r²SCAN single point, 8 runs: from 15 s (16 atoms, 105 k-points, spin-polarised, light settings) to 48 s (32 atoms, 48 k-points, spin-polarised, light settings) on 16 vCPUs, summing to 4.2 min.", "r²SCAN relaxation (16 atoms, 5×5×5 k-mesh, 7 steps): 19 s on 16 vCPUs (Intel Xeon).", "r²SCAN single point with band energies, 3 runs (16 atoms, 180 k-points): from 15 s (bands at 41 k-points) to 23 s (bands at 245 k-points) on 16 vCPUs (AMD EPYC), summing to 56 s.", "Together these used 92 vCPU-minutes."]}}